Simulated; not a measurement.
{"formula": "InSb", "space_group": "P4_2/mnm", "property": "orbital make-up of the electronic states", "method": {"name": "r²SCAN+rVV10, with Löwdin's projections of the states", "program": "our DFT code", "known_error": "In our tests on 61 crystals, our DFT code and VASP agreed within 0.05 eV on a centre and 1 point on a share nine times in ten, but another choice of orbitals often changes a share by 10 to 60% of itself, and typically moves a centre by 0.1 eV, or by 0.3 for an early metal's d and 0.7 for a metal's p."}, "notes": ["Our DFT code projects the states on free atoms' orbitals, made orthogonal by Löwdin's method, and our own script averages over energy, so counts and shares are approximate.", "A shell's centre is the mean energy of the middle 80% of its filled states, over all its element's atoms, and its marks are the means around their 10% and 90% points. Its count includes its share of the bonds, so a formally empty shell has one too.", "Energies are from the valence-band top, and states are counted down to −17 eV. A shell may have gaps between its marks, so its centre is a mean and needn't be a level. Weight in a distant band can pull a mark far out, and the centre too.", "The shares of the highest filled and the lowest empty state are means over any states that are degenerate with them. Those within 0.3 eV can differ, since a flatter band nearby can outweigh that state.", "The rest of the states lies in shells that aren't named, such as most elements' outer s, or in no orbital, as between the atoms.", "These states are calculated without spin–orbit coupling, which would split In 5p and Sb 5p, and could mix or swap the make-up of the band edges.", "The remaining notes are on the crystal's structure and ground state.", "With spin–orbit coupling a gap in r²SCAN+rVV10 is usually too narrow, so it needn't be nearer the real one than the gap without."], "caution": "Some of these results are doubtful; see the notes after them.", "structure": {"cell": {"a": 7.958, "c": 4.626}, "sites": [["In", "4f", 0.1761, 0.1761, 0], ["Sb", "4g", 0.1822, 0.8178, 0]], "relaxed_in": "r²SCAN+rVV10", "starting_structure": "a calculated one from the Alexandria database"}, "values": {"filled_shells": {"In 5s": {"electrons_per_atom": 1.1, "centre_eV": -5.85, "lower_mark_eV": -10.0, "upper_mark_eV": -3.2}, "In 5p": {"electrons_per_atom": 1.8, "centre_eV": null, "lower_mark_eV": null, "upper_mark_eV": -1.1}, "Sb 5s": {"electrons_per_atom": 1.5, "centre_eV": -9.27, "lower_mark_eV": -10.4, "upper_mark_eV": -5.8}, "Sb 5p": {"electrons_per_atom": 3.5, "centre_eV": -2.43, "lower_mark_eV": -5.5, "upper_mark_eV": -0.8}}, "shares_within_0.3_eV_of_the_valence_band_top_percent": {"Sb 5p": 83, "In 5p": 15, "the rest": 2}, "shares_within_0.3_eV_of_the_conduction_band_bottom_percent": {"In 5s": 55, "Sb 5s": 32, "Sb 5p": 10, "In 5p": 3, "the rest": 1}, "shares_of_the_highest_filled_state_percent": {"Sb 5p": 86, "In 5p": 11, "Sb 5s": 1, "the rest": 2}, "shares_of_the_lowest_empty_state_percent": {"In 5s": 62, "Sb 5s": 37, "In 5p": 1}}, "ground_state": {"method": "r²SCAN+rVV10", "program": "our DFT code", "energy_above_hull_meV_per_atom": 79, "magnetic_order": "none"}, "notes_on_the_results": {"notes": ["Part of In 5p lies far down, among the s bands, which pull its lower mark down to −9.5 eV, and can pull its centre too, which comes out at −3.48 eV, so neither is given as a value.", "At the conduction-band bottom the band is so light that few k-points lie near it, so the shares within 0.3 eV of it may be off by 10 points.", "The remaining notes are on the crystal's structure and ground state.", "The crystal lies 79 meV per atom above another structure of this formula, a measured one (COD 9008853) in space group F-43m.", "In r²SCAN+rVV10, a gap as narrow as this crystal's is often half the real one, or less."]}, "run_times": {"this_property": ["Our DFT code, r²SCAN+rVV10 single point with density of states (8 atoms, 112 k-points, 588-point k-mesh for the density of states): 17 s on 16 vCPUs (AMD EPYC)."]}}